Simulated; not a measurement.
{"formula": "Ca3Mn2Cu2As4", "space_group": "P-3m1", "property": "Bader charges", "method": {"name": "r²SCAN, with Bader's analysis of the density", "program": "our DFT code", "known_error": "In our tests on over 100 crystals, our DFT code's and VASP's mean charges of an element differed by 0.01 e in the median, and by about 0.3 e at most, in perchlorates, where our DFT code's match a calculation with all the electrons."}, "notes": ["Sites are numbered by element in the order of the structure's list, and are given only where an element's atoms differ by 0.05 e or more.", "A Bader charge is not an oxidation state: in a salt it's usually smaller, and in an alloy it also counts how the atoms share the space.", "Our own script averages the atoms' charges, and gives any maximum of the density on a bond between two like atoms of a non-metal or metalloid to those atoms.", "The remaining notes are on the crystal's structure and ground state.", "A non-collinear magnetic order, of which none was calculated, may be lower.", "r²SCAN can choose the wrong magnetic order, or give one to a crystal that really has none."], "caution": "The crystal's structure or ground state is in some doubt; see the notes after the results.", "values": {"mean_charges_e": {"Ca": 1.44, "Mn": 0.84, "Cu": -0.13, "As": -1.43}, "charges_of_unlike_sites_e": {"As1": -1.31, "As2": -1.56}, "mean_basin_volumes_Å3": {"Ca": 13.8, "Mn": 14.6, "Cu": 17.2, "As": 30.3}}, "structure": {"cell": {"a": 4.181, "c": 14.942}, "sites": [["Ca", "1a", 0, 0, 0], ["Ca", "2c", 0, 0, 0.2652], ["Mn", "2d", "1/3", "2/3", 0.4447], ["Cu", "2d", "1/3", "2/3", 0.8662], ["As", "2d", "1/3", "2/3", 0.1324], ["As", "2d", "1/3", "2/3", 0.6134]], "relaxed_in": "r²SCAN", "starting_structure": "a calculated one from the Alexandria database"}, "ground_state": {"method": "r²SCAN", "program": "our DFT code", "energy_above_hull_meV_per_atom": 1, "magnetic_order": "antiferromagnetic"}, "notes_on_the_results": {"notes": ["The remaining notes are on the crystal's structure and ground state.", "Calculated moments can open a gap as narrow as this crystal's in one that is really a metal, as r²SCAN's do in TaSe₂, though a real gap may also be wider."]}, "run_times": {"this_property": ["Our DFT code, r²SCAN single point with Bader charges (11 atoms, 576 k-points, spin-polarised): 51 s on 16 vCPUs (AMD EPYC)."]}}